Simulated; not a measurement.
{"formula": "CrIr2", "space_group": "Pnma", "property": "relaxed structure and formation energy", "method": {"name": "r²SCAN", "program": "dft", "known_error": "On magnetic metals in our tests, it missed measured formation enthalpies by 0.08 eV per atom and volumes by 2% on average. Its competing phases and elements may have used any of our builds. Put on one zero, their energies agreed within 0.13 meV per atom in nine of ten, but about one magnetic run in fifty ended in another state."}, "notes": ["A learned potential took the relaxation's first steps, and DFT finished it. No distortion of lower symmetry was looked for, except any that an order of spins or orbitals brings, so the crystal may be unstable against one.", "The values with spin–orbit coupling rest on a further run, with no atom moved and the spins started along c. All the others leave it out.", "The hull is built from a list of measured and predicted phases of these elements, in the same method. Most of those were relaxed by a learned potential and then loosely by DFT, which in a few left the potential's cell as it was.", "In our tests the cohesive energies of 22 transition metals missed by 0.4 eV per atom on average, and a compound carries its elements' errors in proportion.", "The states at the Fermi level are averaged over about 0.1 eV.", "A label such as Ir1 counts that element's sites, in the structure's order.", "The formation energy is relative to antiferromagnetic bcc Cr and fcc Ir.", "Our list of phases has no other structure of this formula, so none was compared.", "r²SCAN puts the magnetic metals Cr, Fe and Co too low in energy beside many of their compounds, so one that has been made can seem unstable, most of all where that element is among its competing phases. In our tests, the formation energies of CoSb, Co₂P, Zr₂Co, HfCo₂, FeGe, FeSi and Cr₃Si lay about 0.1 to 0.2 eV per atom above measured ones, but those of Pt's alloys with Cr or Fe (CrPt₃, FePt, FePt₃ and Fe₃Pt) lay about as far below.", "r²SCAN can give a metal moments that are too large, or that the real one lacks, and can choose the wrong order."], "structure": {"cell": {"a": 4.707, "b": 4.269, "c": 8.119}, "sites": [["Cr", "4c", 0.1676, 0.25, 0.1642], ["Ir", "4c", 0.1606, 0.25, 0.8324], ["Ir", "4c", 0.1642, 0.25, 0.4978]], "relaxed_in": "r²SCAN", "before_relaxation": {"source": "a calculated one from the Alexandria database", "space_group": "Pnma", "cell": {"a": 4.697, "b": 4.265, "c": 8.138}, "sites": [["Cr", "4c", 0.1715, 0.25, 0.1635], ["Ir", "4c", 0.1554, 0.25, 0.8285], ["Ir", "4c", 0.1694, 0.25, 0.4945]]}}, "values": {"formation_energy_eV_per_atom": -0.179, "energy_above_hull_meV_per_atom": 71, "cohesive_energy_eV_per_atom": 6.09, "band_gap_eV": 0.0, "states_at_fermi_level_per_eV_per_atom": 0.42, "unenhanced_sommerfeld_coefficient_mJ_per_K2_per_mol_of_atoms": 1.0, "density_g_per_cm3": 17.77, "volume_Å3_per_atom": 13.59, "magnetic_order": "antiferromagnetic", "kind_of_order_is_decided_in_this_method": true, "net_moment_μB_per_formula_unit": 0.0, "formation_energy_with_spin_orbit_eV_per_atom": -0.182, "band_gap_with_spin_orbit_eV": 0.0, "states_at_fermi_level_with_spin_orbit_per_eV_per_atom": 0.45, "dimensions_of_bonding": 3, "is_polar": false, "nearest_neighbours_Å": {"Cr–Ir": 2.63, "Ir–Ir": 2.64}, "neighbours": {"Cr": "10 Ir at 2.63 to 2.71 Å and 2 Cr at 2.73 Å [anticuboctahedron]", "Ir1": "5 Cr (2 at 2.63, 2 at 2.66 and 1 at 2.69 Å) and 7 Ir at 2.65 to 2.74 Å [anticuboctahedron]", "Ir2": "7 Ir at 2.64 to 2.74 Å and 5 Cr (2 at 2.65, 1 at 2.68 and 2 at 2.71 Å) [anticuboctahedron]"}, "lowest_mixture_of_other_formulas": [{"formula": "CrIr3", "space_group": "Pm-3m", "share_of_atoms": 0.667, "formation_energy_eV_per_atom": -0.249, "structure_is_from": "the Materials Project"}, {"formula": "CrIr", "space_group": "Pmma", "share_of_atoms": 0.333, "formation_energy_eV_per_atom": -0.249, "structure_is_by_analogy": true}], "energy_above_that_mixture_meV_per_atom": 71}, "notes_on_the_results": {"notes": ["The relaxed crystal is itself among the listed phases, one from Alexandria."]}, "run_times": {"relaxation_and_ground_state": ["The learned potential PET-OMat, first guess at the structure, which DFT may not use (12 atoms): 7 s on 4 vCPUs (Intel Xeon).", "r²SCAN single point, 11 runs (12 atoms): from 13 s (216 k-points, light settings) to 44 s (216 k-points, spin-polarised, light settings) on 4 vCPUs, summing to 5.8 min.", "r²SCAN single point, 16 runs (spin-polarised): from 10 s (12 atoms, 180 k-points, light settings) to 3.3 min (24 atoms, 108 k-points, light settings) on 16 vCPUs (AMD EPYC), summing to 10 min.", "r²SCAN relaxation, 11 runs: from 11 s (12 atoms, 252 k-points, 4 steps) to 60 s (24 atoms, 126 k-points, spin-polarised, 8 steps) on 16 vCPUs (AMD EPYC), summing to 7.3 min.", "r²SCAN single point (12 atoms, 180 k-points, spin-polarised, light settings): 54 s on 4 vCPUs (Intel Xeon).", "r²SCAN single point with band energies (12 atoms, 560 k-points, bands at 254 k-points, spin-polarised): 60 s on 16 vCPUs (AMD EPYC).", "r²SCAN single point with density of states (12 atoms, 108 k-points, 864-point k-mesh for the density of states, spin-polarised): 23 s on 16 vCPUs (AMD EPYC).", "r²SCAN+SOC single point with density of states (12 atoms, 108 k-points, 864-point k-mesh for the density of states): 77 s on 16 vCPUs (AMD EPYC).", "Together these used 5.8 vCPU-hours."]}}